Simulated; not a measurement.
{"formula": "LaRh2Pt", "space_group": "R-3m", "property": "electric field gradients and quadrupole couplings", "method": {"name": "r²SCAN", "program": "dft", "known_error": "These runs use's own PAW data, which differ from the ground state's."}, "notes": ["The gradients are for atoms at rest. Vzz is the tensor's principal value of largest size. A coupling is the size of eQVzz/h, for the isotope's tabulated quadrupole moment Q (Stone, IAEA, INDC(NDS)-0833, 2021). A site's number counts its element's sites in the structure's order.", "Spin–orbit coupling is left out, which can move the gradients at and beside Pt. In our tests it moved some heavy elements' by next to nothing, and Bi's in Bi₂Se₃ by over half."], "caution": "Some of these results are doubtful; see the notes after them.", "values": {"sites": {"La1": {"Vzz_1e21_V_per_m2": 19.0, "asymmetry": 0.0, "isotope": "139La", "quadrupole_coupling_size_MHz": 94.4, "highest_NQR_line_MHz": 20.2}, "La2": {"Vzz_1e21_V_per_m2": 2.44, "asymmetry": 0.0, "isotope": "139La", "quadrupole_coupling_size_MHz": 12.2, "highest_NQR_line_MHz": 2.61}, "Rh": {"Vzz_1e21_V_per_m2": -5.9, "asymmetry": 0.61}, "Pt1": {"Vzz_1e21_V_per_m2": -29.0, "asymmetry": 0.0, "Vzz_axis": "along c"}, "Pt2": {"Vzz_1e21_V_per_m2": -14.3, "asymmetry": 0.0, "Vzz_axis": "along c"}}}, "structure": {"cell": {"a": 5.373, "c": 26.576}, "sites": [["La", "3a", 0, 0, 0], ["La", "6c", 0, 0, 0.1375], ["Rh", "18h", 0.1659, 0.8341, 0.2513], ["Pt", "3b", 0, 0, 0.5], ["Pt", "6c", 0, 0, 0.3327]], "relaxed_in": "r²SCAN", "starting_structure": "a calculated one from the Open Quantum Materials Database"}, "ground_state": {"method": "r²SCAN", "program": "dft", "energy_above_hull_meV_per_atom": 0, "magnetic_order": "none"}, "notes_on_the_results": {"notes": ["By Löwdin's projections in the DFT code, Pt1's d orbitals hold 8.91 electrons, and dxy + dx²−y² − (dxz + dyz)/2 − dz² is +0.14, with z along the axis of Vzz; Pt2's d orbitals hold 8.91 electrons, and dxy + dx²−y² − (dxz + dyz)/2 − dz² is +0.23, with z along the axis of Vzz. These counts move charge from anions to cations, so they compare only between sites with like neighbours, and to about 0.03 electron. A positive imbalance makes Vzz more positive, but uneven p orbitals, which aren't counted, often outweigh it.", "The gradient at Pt1 and Pt2 is what is left of large parts that cancel.", "At La1, La2 and Rh, a coarser mesh of k-points may change the gradient by up to a quarter, or by 0.04 × 10²¹ V/m² where it is small.", "We haven't compared a gradient at Pt1 and Pt2 with measurement, so the known error doesn't cover it."]}, "run_times": {"this_property": ["r²SCAN single point with electric field gradients (12 atoms, 864 k-points): 47 s on 4 vCPUs (Intel Xeon).", "r²SCAN single point with electric field gradients on a coarser k-mesh as a check (12 atoms, 500 k-points): 30 s on 4 vCPUs (Intel Xeon).", "r²SCAN single point (12 atoms, 500 k-points): 41 s on 4 vCPUs (AMD EPYC).", "Together these used 7.9 vCPU-minutes."]}}